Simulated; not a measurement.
{"material": "amorphous SiO₂/largely crystalline HfO₂ with an oxide layer of 50% W and 50% Zr", "family": "dipole layers between amorphous silica and largely crystalline hafnia", "design": {"dopant": "W", "codopant": "Zr", "share": 50}, "added_cations_1e14_per_cm2": {"W": 3.63, "Zr": 3.63}, "method": "Learned potentials made this structure. NEP89 quenched the two films, and PET-MAD relaxed them, and then, with every mass set to 25 u, melted the middle of the stack at 5000 K, held it at 3200 K for 4.5 ps, cooled it to 1400 K in 9 ps and then to 100 K, and relaxed it. r²SCAN at 500 eV (PAW, Γ point, dipole correction) then relaxed it for up to 12 steps, towards 0.12 eV/Å. Atoms tagged 0 stayed where the potentials put them, and those tagged 2 moved as one body. The undoped stacks' and crystalline oxides' values were calculated beforehand in the DFT code, with the same PAW files. A threshold shift is the vacuum step of a blank, which is the same stack with a layer of HfO₂, less this stack's.", "check_against_measurements": "This method missed its check: for six elements, differences between mean shifts were 0.32 V off, where 0.25 was allowed and predicting no change gives 0.44. That supports a large change's direction, and not its size. The other quantities are unchecked. No measured shift was compared for W. No measured shift was compared for Zr.", "limits": "There is no silicon channel, gate metal or fixed charge, and the layer was put at the interface by hand. The potentials have no explicit long-range electrostatics. PET-MAD's energies favour large dipoles more than r²SCAN's do, so it probably exaggerates differences between layers. The slab's free faces can set its gap. The melt's height is fixed by an assumed volume for each oxide, which the added thickness mostly repeats.", "note": "This is one small glass. Its step scatters from glass to glass by 0.6 to 1.2 V, depending on the layer, so only the mean of many is a prediction. A state's shares are as the DFT code divides it among the atoms, and another division would give other shares.", "zero_of_the_shifts": "The blank only adds HfO₂ to HfO₂, which should shift nothing, yet its vacuum step lies 0.26 ± 0.05 V from that of the stack with no layer, for an unknown cause. So the zero of these shifts is unsure by about that much, and those from the blank were mostly more negative than the measured ones. This layer's mean shift is negative from the blank and positive from the stack with no layer, so the calculation doesn't show which way it moves a threshold.", "threshold_shift_of_all_cells_V": {"mean": -0.053, "standard_error": 0.065, "cells": 128, "mean_from_the_stack_with_no_layer": 0.211}, "r2SCAN": {"vacuum_step_hafnia_less_silica_eV": -0.219, "slab_gap_eV": 2.649, "highest_filled_state_shares": {"Si": 0.0, "O": 0.96, "Hf": 0.04, "Zr": 0.0, "W": 0.0}, "lowest_empty_state_shares": {"Si": 0.01, "O": 0.39, "Hf": 0.03, "Zr": 0.02, "W": 0.54}, "threshold_shift_V": -1.028, "largest_force_left_eV_per_angstrom": 0.055, "dopants": {"W": {"effective_coordination_number": 4.58, "oxygen_bond_angstrom": 1.846, "share_of_its_oxygens_on_Si": 0.21, "share_of_its_oxygens_on_Hf": 0.42}, "Zr": {"effective_coordination_number": 5.2, "oxygen_bond_angstrom": 2.082, "share_of_its_oxygens_on_Si": 0.18, "share_of_its_oxygens_on_Hf": 0.55}}, "Si_O_Si_bridges": 44, "oxygens_on_one_Si": 8, "O_O_bonds": 0}, "structure_from_the_learned_potentials": {"cell_angstrom": [10.5, 10.5, 30.0], "elements": "Si O O O O O O Si O Si O O Si O Si Si O O O O O O O Si O Si Si Si O Si O O Si O Si O O O Si Si O O O O O O Si Si O O O O O O Si Si O O O O O Si Si O O O O Si O Si O Si Hf O O Hf O O Hf Hf Hf O O Hf O O Hf O O O O O O Hf Hf O O Hf O O O O O O O O Hf O O Hf O O Hf Hf O O Hf O O O O O O Hf O Hf O O O Hf O O O Hf Hf Hf Hf O O O O O Hf Hf O Zr O O W W Zr Zr O O O O W Zr O O O O O W O O O O O O O O", "tags": "1110101010101110100110010101011000111110100101100001110011010011010000012111122211122211212122121112111211122212212212112221211112122121212122221111111111111111111111111111", "positions_angstrom": [[7.269, 2.846, 13.611], [1.171, 1.101, 11.944], [3.717, 9.051, 15.721], [4.388, 4.452, 6.156], [2.884, 8.344, 11.815], [7.135, 4.186, 6.089], [1.831, 3.69, 11.621], [8.097, 5.47, 6.464], [7.776, 2.127, 14.995], [2.338, 1.19, 5.9], [6.46, 1.418, 9.892], [5.652, 2.505, 7.533], [5.428, 7.35, 9.708], [6.858, 6.574, 9.91], [8.772, 3.713, 11.322], [0.326, 8.301, 8.525], [8.112, 10.22, 10.901], [5.387, 7.601, 8.134], [7.51, 8.94, 7.067], [5.584, 8.589, 13.485], [3.833, 5.149, 13.774], [2.685, 3.723, 7.868], [7.8, 0.941, 7.658], [0.952, 5.054, 11.584], [9.202, 10.196, 5.512], [7.576, 1.219, 11.066], [0.176, 9.542, 5.843], [2.528, 7.504, 10.468], [9.549, 5.746, 5.764], [1.69, 2.238, 10.903], [8.027, 7.976, 12.04], [5.148, 8.707, 5.872], [6.307, 1.23, 8.305], [0.181, 9.492, 7.457], [0.474, 10.422, 12.852], [0.852, 5.689, 13.095], [9.569, 8.325, 9.631], [3.917, 6.822, 9.958], [7.313, 5.219, 9.174], [5.132, 10.328, 6.128], [6.079, 3.904, 13.957], [1.743, 5.409, 5.928], [5.978, 4.854, 8.37], [1.565, 6.223, 10.697], [0.517, 6.892, 7.735], [3.086, 1.925, 10.005], [5.485, 5.419, 13.918], [0.481, 6.482, 6.161], [0.49, 7.967, 5.375], [2.345, 2.781, 5.443], [3.814, 0.568, 5.583], [5.668, 8.419, 10.922], [1.722, 8.44, 9.396], [8.916, 2.146, 10.926], [2.765, 4.144, 6.298], [6.256, 7.944, 6.803], [7.574, 4.19, 10.365], [6.055, 6.235, 12.612], [8.501, 5.274, 8.04], [6.899, 1.678, 12.5], [6.557, 0.323, 5.465], [7.849, 10.387, 6.396], [6.4, 7.819, 12.269], [10.379, 9.254, 11.9], [1.267, 0.123, 5.271], [0.863, 2.474, 9.5], [5.297, 0.058, 7.754], [2.272, 2.344, 8.614], [1.971, 1.234, 7.484], [5.749, 4.013, 6.979], [7.004, 6.656, 6.184], [9.017, 8.894, 11.08], [10.049, 2.19, 24.294], [2.707, 0.414, 21.12], [7.784, 3.871, 21.09], [9.327, 5.765, 20.717], [7.33, 7.23, 17.145], [3.651, 3.939, 24.721], [2.208, 7.438, 23.199], [4.799, 5.687, 24.287], [6.653, 4.044, 19.339], [0.266, 5.728, 19.23], [7.452, 9.575, 15.273], [10.047, 5.689, 24.303], [6.049, 5.688, 22.702], [6.091, 0.437, 24.668], [1.469, 4.135, 19.531], [3.075, 2.01, 19.177], [8.899, 7.441, 24.729], [7.851, 9.266, 19.166], [8.902, 0.446, 24.729], [10.355, 3.864, 20.787], [8.9, 3.938, 24.724], [4.798, 9.185, 24.293], [9.309, 9.355, 20.538], [0.798, 9.183, 22.717], [5.981, 2.095, 19.229], [9.162, 2.234, 20.791], [5.612, 8.867, 17.968], [0.842, 3.941, 24.667], [2.77, 5.69, 19.156], [10.061, 1.559, 16.088], [7.839, 7.422, 21.035], [3.326, 9.186, 22.905], [5.192, 0.072, 20.286], [2.615, 7.4, 21.116], [1.35, 7.49, 19.38], [8.578, 2.191, 22.905], [0.842, 0.44, 24.667], [7.464, 7.44, 23.195], [8.03, 0.52, 21.106], [3.65, 7.438, 24.72], [10.049, 9.189, 24.304], [4.113, 5.716, 20.595], [8.577, 9.192, 22.918], [3.323, 5.688, 22.904], [6.411, 0.129, 18.632], [0.805, 2.188, 22.712], [10.3, 7.559, 20.814], [5.516, 5.67, 19.003], [0.797, 5.692, 22.715], [3.329, 2.187, 22.91], [6.092, 3.944, 24.668], [4.346, 2.021, 20.632], [3.651, 0.436, 24.724], [3.946, 9.094, 20.841], [2.81, 9.169, 19.221], [2.1, 0.018, 16.941], [8.6, 2.718, 18.783], [7.465, 0.441, 23.201], [2.638, 3.955, 21.131], [8.576, 5.691, 22.914], [6.09, 7.434, 24.663], [1.602, 8.692, 15.984], [7.462, 3.941, 23.195], [6.806, 7.327, 19.164], [4.797, 2.188, 24.3], [5.149, 7.557, 20.503], [6.051, 2.194, 22.717], [1.728, 5.129, 16.149], [0.841, 7.44, 24.677], [6.052, 9.184, 22.71], [2.213, 3.937, 23.195], [2.214, 0.437, 23.196], [3.998, 0.5, 14.199], [3.544, 8.973, 13.571], [5.165, 0.71, 16.901], [10.063, 9.358, 15.901], [3.669, 0.634, 15.979], [8.326, 2.773, 16.945], [1.695, 0.421, 19.237], [6.092, 8.113, 16.079], [8.047, 5.632, 19.206], [9.995, 4.696, 11.023], [10.494, 0.821, 20.336], [5.598, 6.343, 15.212], [8.916, 0.118, 15.448], [0.966, 3.056, 16.22], [2.955, 2.275, 16.077], [8.432, 3.759, 12.909], [2.326, 7.304, 14.555], [9.625, 0.403, 13.718], [1.594, 3.564, 14.251], [2.122, 5.298, 14.414], [1.417, 7.493, 17.372], [1.554, 9.843, 13.92], [0.956, 2.756, 18.16], [7.962, 0.804, 17.12], [9.528, 3.987, 16.415], [5.096, 3.918, 20.711], [6.842, 3.689, 17.131], [0.271, 9.274, 19.09]]}, "structure_after_r2SCAN": {"cell_angstrom": [10.5, 10.5, 30.0], "elements": "Si O O O O O O Si O Si O O Si O Si Si O O O O O O O Si O Si Si Si O Si O O Si O Si O O O Si Si O O O O O O Si Si O O O O O O Si Si O O O O O Si Si O O O O Si O Si O Si Hf O O Hf O O Hf Hf Hf O O Hf O O Hf O O O O O O Hf Hf O O Hf O O O O O O O O Hf O O Hf O O Hf Hf O O Hf O O O O O O Hf O Hf O O O Hf O O O Hf Hf Hf Hf O O O O O Hf Hf O Zr O O W W Zr Zr O O O O W Zr O O O O O W O O O O O O O O", "tags": "1110101010101110100110010101011000111110100101100001110011010011010000012111122211122211212122121112111211122212212212112221211112122121212122221111111111111111111111111111", "positions_angstrom": [[7.463, 2.814, 13.557], [1.345, 1.162, 11.924], [4.007, 9.125, 15.525], [4.388, 4.452, 6.156], [2.971, 8.415, 11.696], [7.135, 4.186, 6.089], [1.963, 3.779, 11.524], [8.097, 5.47, 6.464], [8.101, 2.125, 14.887], [2.338, 1.19, 5.9], [6.492, 1.387, 9.892], [5.652, 2.505, 7.533], [5.461, 7.343, 9.712], [6.898, 6.578, 9.881], [8.872, 3.711, 11.245], [0.326, 8.301, 8.525], [8.2, 10.209, 10.871], [5.387, 7.601, 8.134], [7.51, 8.94, 7.067], [5.857, 8.482, 13.498], [4.083, 5.183, 13.592], [2.685, 3.723, 7.868], [7.8, 0.941, 7.658], [1.035, 5.112, 11.544], [9.202, 10.196, 5.512], [7.665, 1.209, 11.019], [0.176, 9.542, 5.843], [2.561, 7.544, 10.397], [9.549, 5.746, 5.764], [1.814, 2.3, 10.888], [8.214, 7.955, 12.004], [5.148, 8.707, 5.872], [6.307, 1.23, 8.305], [0.181, 9.492, 7.457], [0.695, 10.421, 12.759], [1.016, 5.747, 13.048], [9.596, 8.303, 9.608], [3.951, 6.816, 9.942], [7.323, 5.207, 9.169], [5.132, 10.328, 6.128], [6.26, 3.829, 13.941], [1.743, 5.409, 5.928], [5.978, 4.854, 8.37], [1.571, 6.291, 10.619], [0.517, 6.892, 7.735], [3.162, 1.956, 9.954], [5.716, 5.361, 13.879], [0.481, 6.482, 6.161], [0.49, 7.967, 5.375], [2.345, 2.781, 5.443], [3.814, 0.568, 5.583], [5.746, 8.358, 10.974], [1.76, 8.475, 9.322], [8.981, 2.149, 10.812], [2.765, 4.144, 6.298], [6.256, 7.944, 6.803], [7.625, 4.193, 10.353], [6.346, 6.143, 12.578], [8.501, 5.274, 8.04], [7.047, 1.646, 12.475], [6.557, 0.323, 5.465], [7.849, 10.387, 6.396], [6.61, 7.729, 12.244], [10.554, 9.294, 11.781], [1.267, 0.123, 5.271], [0.903, 2.478, 9.524], [5.297, 0.058, 7.754], [2.272, 2.344, 8.614], [1.971, 1.234, 7.484], [5.749, 4.013, 6.979], [7.004, 6.656, 6.184], [9.146, 8.918, 11.058], [10.73, 2.269, 24.02], [3.318, 0.502, 20.841], [8.431, 3.96, 20.816], [9.938, 5.817, 20.434], [7.828, 7.296, 16.844], [4.332, 4.017, 24.447], [2.889, 7.516, 22.925], [5.48, 5.766, 24.013], [7.239, 4.113, 19.102], [0.873, 5.785, 18.984], [7.755, 9.624, 15.123], [10.728, 5.768, 24.029], [6.73, 5.767, 22.428], [6.772, 0.516, 24.394], [2.093, 4.192, 19.254], [3.646, 2.108, 18.894], [9.58, 7.519, 24.455], [8.37, 9.341, 18.886], [9.583, 0.525, 24.455], [10.994, 3.918, 20.517], [9.581, 4.016, 24.45], [5.478, 9.263, 24.019], [9.856, 9.396, 20.256], [1.479, 9.261, 22.443], [6.528, 2.173, 18.939], [9.785, 2.304, 20.532], [6.075, 8.896, 17.752], [1.523, 4.019, 24.393], [3.377, 5.763, 18.893], [10.452, 1.578, 15.896], [8.48, 7.528, 20.743], [4.007, 9.265, 22.631], [5.773, 0.167, 20.058], [3.244, 7.471, 20.843], [1.933, 7.558, 19.147], [9.259, 2.269, 22.631], [1.523, 0.518, 24.393], [8.145, 7.518, 22.922], [8.653, 0.59, 20.833], [4.331, 7.516, 24.446], [10.73, 9.267, 24.03], [4.722, 5.8, 20.328], [9.258, 9.27, 22.644], [4.004, 5.766, 22.63], [6.894, 0.176, 18.374], [1.486, 2.267, 22.438], [10.915, 7.627, 20.57], [6.107, 5.743, 18.752], [1.478, 5.771, 22.442], [4.01, 2.265, 22.637], [6.772, 4.023, 24.394], [4.908, 2.128, 20.366], [4.332, 0.514, 24.45], [4.529, 9.172, 20.552], [3.369, 9.251, 18.942], [2.493, 0.156, 16.709], [9.16, 2.801, 18.524], [8.146, 0.519, 22.927], [3.281, 4.005, 20.841], [9.257, 5.769, 22.64], [6.771, 7.513, 24.389], [1.913, 8.782, 15.853], [8.143, 4.019, 22.922], [7.395, 7.393, 18.902], [5.478, 2.266, 24.026], [5.761, 7.643, 20.251], [6.732, 2.273, 22.443], [2.154, 5.11, 16.03], [1.522, 7.518, 24.403], [6.732, 9.262, 22.436], [2.894, 4.016, 22.921], [2.895, 0.515, 22.922], [4.343, 0.468, 13.915], [3.812, 8.977, 13.396], [5.6, 0.72, 16.621], [10.364, 9.36, 15.805], [4.093, 0.663, 15.716], [8.816, 2.862, 16.712], [2.255, 0.514, 18.982], [6.44, 8.078, 15.893], [8.64, 5.712, 18.931], [10.093, 4.699, 10.971], [11.099, 0.891, 20.079], [5.829, 6.256, 15.187], [9.222, 0.122, 15.345], [1.426, 2.976, 15.991], [3.442, 2.328, 15.753], [8.586, 3.743, 12.833], [2.618, 7.351, 14.404], [9.861, 0.412, 13.602], [1.885, 3.631, 14.066], [2.399, 5.37, 14.298], [1.924, 7.49, 17.146], [1.807, 9.856, 13.791], [1.471, 2.787, 17.934], [8.402, 0.868, 16.98], [10.026, 4.028, 16.122], [5.723, 4.001, 20.48], [7.379, 3.846, 16.894], [0.82, 9.338, 18.808]]}, "run_times": ["melt and quench of 2 cells with the learned potential PET-MAD, 64 runs (172 atoms): 2,809 to 6,011 s each on 4 vCPUs (AMD EPYC, Intel Xeon).", "r²SCAN relaxation, 128 runs (172 atoms): 131 to 934 s each on 16 vCPUs (AMD EPYC, Intel Xeon).", "HSE06 single point, 4 runs (172 atoms): 763 to 1,164 s each on 16 vCPUs (Intel Xeon)."]}